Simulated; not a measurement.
{"formula": "GeAt4O12", "space_group": "P-1", "property": "point defect", "of": {"defect": "interstitial H"}, "method": {"name": "r²SCAN supercell at one k-point, searched from several starting structures in PBEsol, corrected for its size, and set against HSE06's band edges", "program": "VASP 6.6.1, with our DFT code for the band edges and the permittivity, and pydefect 0.10.1 for the correction", "known_error": "This sort of defect wasn't checked systematically, but donors' levels deeper than 0.1 eV were 0.4 eV from measured ones on average, and anion vacancies' 0.6 eV; formation energies were 0.5 eV off for Schottky and Frenkel pairs, nearly all in halides, and a like calculation of neutral oxygen vacancies was 0.8 eV off."}, "notes": ["Charges from +1 to −1 were calculated, in a supercell of 68 atoms whose images lie 10.1 Å apart. There, at one mean-value k-point, away from Γ, VASP relaxed eleven defect structures with PBEsol, and then, with r²SCAN, the best at each charge that the defect held. A relaxation stops, often at its first step in the second functional, once it is predicted to gain under 4 meV more in the first or 8 meV in the second, and that gain is counted. One that runs out of steps may have up to 50 meV left. The size correction (after Kumagai and Oba) uses a static permittivity of 14 to 34 by axis.", "The remaining notes are on the crystal's structure and ground state.", "Nearly all the compounds of At from which the hull is built are copies of like elements' compounds, so a missing competing phase is likelier than usual.", "Spin–orbit coupling, left out unless a result names it, is strong in At. In our r²SCAN tests it raised four astatides' formation energies by 0.2 eV per At atom, lowered KAtF₄'s by as much, and narrowed the astatides' gaps by up to 0.9 eV.", "The gap in r²SCAN is typically 20 to 30% too narrow, by our tests.", "With spin–orbit coupling a gap in r²SCAN is usually too narrow, so it needn't be nearer the real one than the gap without."], "caution": "Some of these results are doubtful; see the notes after them.", "structure": {"cell": {"a": 5.065, "b": 6.019, "c": 8.132, "alpha": 88.39, "beta": 87.1, "gamma": 89.83}, "sites": [["Ge", "1a", 0, 0, 0], ["At", "2i", 0.0113, 0.7181, 0.3345], ["At", "2i", 0.4894, 0.7794, 0.728], ["O", "2i", 0.1593, 0.2391, 0.8773], ["O", "2i", 0.1894, 0.0426, 0.1934], ["O", "2i", 0.179, 0.5712, 0.6087], ["O", "2i", 0.2694, 0.1092, 0.5484], ["O", "2i", 0.2723, 0.8001, 0.9319], ["O", "2i", 0.3437, 0.4954, 0.2167]], "relaxed_in": "r²SCAN", "starting_structure": "a guess, made by putting other elements into another crystal's structure, with its cell estimated from like compounds, by learned potentials and a fit to DFT's volumes"}, "values": {"host_band_gap_eV": 3.3, "stable_charges": [1, 0, -1], "transition_levels": [{"charges": "+1/0", "above_valence_band_eV": 2.19, "below_conduction_band_eV": 1.11, "kind": "electron localised at the defect"}, {"charges": "0/-1", "above_valence_band_eV": null, "below_conduction_band_eV": null}], "formation_energy_with_fermi_level_at_valence_band_top_eV": {"+1": -1.55, "0": 0.65, "-1": 3.12}, "formation_energy_with_fermi_level_in_mid_gap_eV": 0.1, "growth_for_these_energies": {"chemical_potentials_from_elements_at_0_K_eV": {"H": -1.36}, "in_equilibrium_with": ["the phases into which the crystal would decompose, in its place", "elemental At", "solid At₂O₅ (structure by analogy)", "solid At₃O₈H (structure by analogy)"]}, "unpaired_electrons": {"+1": 0, "0": 1, "-1": 0}, "capture_of_a_carrier": {"charge_before": 0, "captures": "hole", "zero_phonon_line_eV": 2.19, "relaxation_energy_eV": 1.17, "mean_phonon_energy_meV": 48, "huang_rhys_factor": 24.4, "classical_barrier_to_nonradiative_capture_eV": 0.22, "emission_peak_if_radiative_eV": 1.02, "emission_width_at_300_K_eV": 0.65}}, "ground_state": {"method": "r²SCAN", "program": "our DFT code", "energy_above_hull_meV_per_atom": 58, "magnetic_order": "none"}, "notes_on_the_results": {"notes": ["Aligned by the mean electrostatic potential, HSE06's valence-band top lies 0.57 eV below r²SCAN's, and its conduction-band bottom 0.25 eV above r²SCAN's, whose gap is 2.48 eV with the supercell's settings. These values leave out spin–orbit coupling, which narrows the ground state's gap by 0.44 eV. Unless it is said below, a deep level stays put while those edges move, so its depth changes by that edge's shift.", "At the level (+1/0) the electron is localised on a single At (one with 6 O neighbours). Its energy is taken from the orbital that it fills, in the distorted cell with that orbital empty, since r²SCAN would spread it out, and moves with the conduction-band bottom from r²SCAN to HSE06. The level (0/−1) isn't settled, since if the localised electron comes out too deep, it comes out too near the conduction band. The crossing (+1/−1) doesn't depend on that, and lies 2.34 eV above the valence-band top.", "At a charge of +1, it has 1 O at 0.98 Å. At a charge of −1, it has 1 O at 0.97 Å, and one O atom has moved 0.7 Å away from it. At a charge of 0 the defect has the localised electron. 45% of its orbital is on one At, with 30% in all on three O nearby. The At's 6 bonds to O, of 1.96 to 2.47 Å, change by between −0.09 and +0.36 Å.", "By these energies the crystal can't form from O₂ at 1000 K and 1 bar (−1.10 eV for O), so, of the growths that its competing phases allow, the one that needs the least of that gas is taken, whether or not it is the best. These energies put the crystal 58 meV per atom above its competing phases of other formulas, so it is taken as level with them, which narrows the chemical potentials' range or fixes them. From H₂ gas at 1000 K and 1 bar, whatever else that would form, H⁺ costs −2.20 eV with the Fermi level at the valence-band top.", "At a charge of 0 the defect can capture a hole from the valence-band top, which frees 2.19 eV. The atoms then move, by 4.8 amu^½ Å in mass-weighted distance, and give 1.17 eV to phonons, so the emission peaks at 1.02 eV. Of that relaxation, 0.23 eV is the correction for the cell's size, mostly for the ions' polarisation beyond it. The motion and its forces are only those within the cell. By the forces that set off that motion, the phonons' mean energy is 48 meV, and so the Huang–Rhys factor is 24. That makes the band 0.56 eV wide at half its height in the cold, and 0.65 eV at 300 K. The two states' parabolas cross 0.22 eV up, which is the classical barrier to capture without light. Any error in HSE06's gap passes into these energies. Stiff modes rule the phonons' mean energy, so the Huang–Rhys factor is a lower bound. The hole is taken from its band's edge, though by this method it first traps itself in this crystal, by 0.17 eV, which would lower the zero-phonon line by as much. In our tests in GaN, this method's emission peaks were 0.15 to 0.9 eV too low.", "H is bonded at −1 as it is at +1, so it isn't a hydride there, and the two electrons are on the host. By this method an electron also traps itself in the perfect crystal, by 0.60 eV, so no more than the rest of its depth binds it to the defect.", "These numbers aren't settled, and are only for information. Counted from the valence-band top, the runs put the level (0/−1) at 2.48 eV.", "Steam and hydrogen's other gaseous compounds are counted only as solids at 0 K, so in a crystal that hydrogen reduces easily the true formation energy is higher. With the Fermi level less than 1.55 eV above the valence-band top, or less than 0.18 eV below the conduction-band bottom, its energy is below zero, so it would form until it had pushed the Fermi level back. No growth is in equilibrium with so unstable a crystal. Its own atoms' chemical potentials are on average 0.06 eV higher than those that are used, and one element's may be many times that, which would shift the formation energies, but not the levels.", "The charge 0 is stable by only 0.14 eV, which is within this method's error, so it may not be stable at all. Only its likeliest places were calculated, so a lower one may have been missed. Only the nearest neighbours are listed, so longer bonds may be left out. HSE06 often makes so wide a gap too narrow, by a few tenths of an eV or, in the widest, by over 2 eV, so levels may lie further from one edge or both than is given, and one just inside the true gap may be missed. The edges' error also passes into the formation energies of charged states, and of those with a shallow or localised carrier."]}, "run_times": {"this_property": ["Our DFT code, r²SCAN single point (17 atoms, 40 k-points): 19 s on 4 vCPUs (Intel Xeon).", "Our DFT code, HSE06 single point with band energies (17 atoms, 40 k-points, bands at 2 k-points): 2.3 min on 16 vCPUs (Intel Xeon).", "Our DFT code, r²SCAN single point with band energies (17 atoms, 80 k-points, bands at 4 k-points): 17 s on 16 vCPUs (Intel Xeon).", "Our DFT code, r²SCAN DFPT Γ-point phonons, permittivity and Born charges with their ground state (17 atoms, 72 k-points, 384-point k-mesh for the field's response in a reduced basis): 45 min on 16 vCPUs (Intel Xeon).", "pydefect, finite-size charge corrections, 17 runs: 2 to 5 s each on 4 vCPUs, summing to 47 s.", "Its runs, timed or not, include those on the perfect crystal, and any on an element, but not those behind its hull of competing phases."]}}